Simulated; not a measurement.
{"formula": "Ti2PdZn3", "space_group": "Fmmm", "property": "Bader charges", "method": {"name": "r²SCAN, with Bader's analysis of the density", "program": "our DFT code", "known_error": "In our tests on over 100 crystals, our DFT code's and VASP's mean charges of an element differed by 0.01 e in the median, and by about 0.3 e at most, in perchlorates, where our DFT code's match a calculation with all the electrons."}, "notes": ["Sites are numbered by element in the order of the structure's list, and are given only where an element's atoms differ by 0.05 e or more.", "A Bader charge is not an oxidation state: in a salt it's usually smaller, and in an alloy it also counts how the atoms share the space.", "Our own script averages the atoms' charges, and gives any maximum of the density on a bond between two like atoms of a non-metal or metalloid to those atoms.", "Electrons between the atoms, as in an electride, count as an atom's unless the density has a maximum there."], "caution": "The crystal's structure or ground state is in some doubt; see the notes after the results.", "values": {"mean_charges_e": {"Ti": 1.2, "Pd": -1.18, "Zn": -0.4}, "charges_of_unlike_sites_e": {"Zn1": -0.31, "Zn2": -0.45}, "mean_basin_volumes_Å3": {"Ti": 11.4, "Pd": 20.1, "Zn": 15.4}}, "structure": {"cell": {"a": 5.448, "b": 8.699, "c": 15.03}, "sites": [["Ti", "8f", 0.25, 0.25, 0.25], ["Ti", "8g", 0.2405, 0, 0], ["Pd", "8i", 0, 0, 0.1673], ["Zn", "8i", 0, 0, 0.3365], ["Zn", "16m", 0, 0.2463, 0.418]], "relaxed_in": "r²SCAN", "starting_structure": "a calculated one from the Alexandria database"}, "ground_state": {"method": "r²SCAN", "program": "our DFT code", "energy_above_hull_meV_per_atom": 54, "magnetic_order": "antiferromagnetic"}, "notes_on_the_results": {"notes": ["The remaining notes are on the crystal's structure and ground state.", "Only some starts reach its moments, and DFT often gives such a metal moments that the real one lacks, so this one's may not be real.", "In its magnetic order, a distortion shifts atoms by up to 0.03 Å, which is averaged out in the structure that is given."]}, "run_times": {"this_property": ["Our DFT code, r²SCAN single point with Bader charges (24 atoms, 240 k-points, spin-polarised): 95 s on 16 vCPUs (AMD EPYC)."]}}